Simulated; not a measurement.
{"formula": "KRh2O4", "space_group": "Pm", "property": "magnetic ground state among collinear orders", "method": {"name": "r²SCAN", "program": "dft", "known_error": "On oxides and halides that come out as metals without a U in our tests, it told rightly whether a magnet has a net moment or is an antiferromagnet in 25 of 44, and gave moments to 32 of 38 that have no magnetic order. Its competing phases and elements may have used any of our builds. Put on one zero, their energies agreed within 0.13 meV per atom in nine of ten, but about one magnetic run in fifty ended in another state."}, "notes": ["The moments are spins alone, and a site's is that within a sphere whose radius is about 0.4 of its atom's shortest bond.", "A label such as Rh1 counts that element's sites, in the structure's order.", "The polarisation is averaged over about 0.1 eV.", "Without a U, r²SCAN can turn an insulating oxide or halide with moments into a metal.", "r²SCAN can give a metal moments that are too large, or that the real one lacks, and can choose the wrong order."], "caution": "Some of these results are doubtful; see the notes after them.", "structure": {"cell": {"a": 5.275, "b": 3.105, "c": 6.41, "beta": 106.73}, "sites": [["K", "1a", 0, 0, 0], ["Rh", "1a", 0.1655, 0, 0.514], ["Rh", "1b", 0.6641, 0.5, 0.5038], ["O", "1a", 0.5553, 0, 0.6604], ["O", "1a", 0.7787, 0, 0.3509], ["O", "1b", 0.0552, 0.5, 0.6732], ["O", "1b", 0.2692, 0.5, 0.3501]], "relaxed_in": "r²SCAN", "starting_structure": "a calculated one, made by putting other elements into a structure from the Materials Project or the Crystallography Open Database and relaxing it with the learned potential PET-OMat"}, "values": {"magnetic_order": "ferrimagnetic", "kind_of_order_is_decided_in_this_method": false, "net_moment_μB_per_formula_unit": 0.0, "site_moments_μB": {"Rh1": 0.07, "Rh2": -0.07}, "spin_polarisation_at_fermi_level_percent": 0, "list_of_orders": [{"order": "weak moments", "energy_meV_per_magnetic_atom": 0}, {"order": "no moments", "energy_meV_per_magnetic_atom": 0.3}]}, "ground_state": {"method": "r²SCAN", "program": "dft", "energy_above_hull_meV_per_atom": 30}, "notes_on_the_results": {"notes": ["By their coarse meshes of k-points, the list's energies can be several meV off.", "Another structure of this formula, one built by analogy with a form of NaFe₂O₄, in space group Pmmn, lies 29 meV per atom below the crystal.", "The magnetic order is undecided, since the lowest states are too close to rank with confidence. The values are for one of them. Spins are opposed in all of the Rh1–Rh2 pairs at 3.05 Å and in all at 3.07 Å.", "No state is clearly lower than this one, of those found from seven collinear starts. The list's distances and energies, per Rh, are from rougher runs with fewer k-points, on the structure relaxed from parallel spins. With the full k-points, and relaxed only where that promised a gain, the best other state whose large spins aren't parallel, which has no moments, lies 0.3 meV per Rh higher. One rougher run, whose opposed spins are slight within the atomic spheres, ended level with parallel spins, and isn't counted among the other states."]}}